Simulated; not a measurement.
{"formula": "Ca3Zn3In8", "space_group": "Immm", "property": "Bader charges", "method": {"name": "r²SCAN, with Bader's analysis of the density", "program": "our DFT code", "known_error": "In our tests on over 100 crystals, our DFT code's and VASP's mean charges of an element differed by 0.01 e in the median, and by about 0.3 e at most, in perchlorates, where our DFT code's match a calculation with all the electrons."}, "notes": ["Sites are numbered by element in the order of the structure's list, and are given only where an element's atoms differ by 0.05 e or more.", "A Bader charge is not an oxidation state: in a salt it's usually smaller, and in an alloy it also counts how the atoms share the space.", "Our own script averages the atoms' charges, and gives any maximum of the density on a bond between two like atoms of a non-metal or metalloid to those atoms.", "Electrons between the atoms, as in an electride, count as an atom's unless the density has a maximum there."], "values": {"mean_charges_e": {"Ca": 1.34, "Zn": -0.19, "In": -0.43}, "charges_of_unlike_sites_e": {"Zn1": -0.15, "Zn2": -0.21, "In1": -0.34, "In2": -0.53}, "mean_basin_volumes_Å3": {"Ca": 15.4, "Zn": 18.9, "In": 28.9}}, "structure": {"cell": {"a": 4.769, "b": 10.504, "c": 13.324}, "sites": [["Ca", "2a", 0, 0, 0], ["Ca", "4i", 0, 0, 0.2867], ["Zn", "2d", 0.5, 0, 0.5], ["Zn", "4h", 0, 0.1368, 0.5], ["In", "8l", 0, 0.2981, 0.1394], ["In", "8l", 0, 0.3596, 0.3646]], "relaxed_in": "r²SCAN", "starting_structure": "a calculated one from the Alexandria database"}, "ground_state": {"method": "r²SCAN", "program": "our DFT code", "energy_above_hull_meV_per_atom": 64, "magnetic_order": "none"}, "run_times": {"this_property": ["Our DFT code, r²SCAN single point with Bader charges (14 atoms, 288 k-points): 8 s on 16 vCPUs (AMD EPYC)."]}}